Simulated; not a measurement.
{"formula": "Y4SbPSe2", "space_group": "P2/m", "property": "electric field gradients and quadrupole couplings", "method": {"name": "r²SCAN+rVV10", "program": "dft", "known_error": "In our tests on 74 crystals, 83 quadrupole couplings of various elements lay typically 10% from the measured ones, and within 25% four times in five, though small ones can be far off."}, "notes": ["The gradients are for atoms at rest. Vzz is the tensor's principal value of largest size. A coupling is the size of eQVzz/h, for the isotope's tabulated quadrupole moment Q (Stone, IAEA, INDC(NDS)-0833, 2021). A site's number counts its element's sites in the structure's order.", "Spin–orbit coupling is left out, which can move the gradients at and beside Sb. In our tests it moved some heavy elements' by next to nothing, and Bi's in Bi₂Se₃ by over half."], "caution": "Some of these results are doubtful; see the notes after them.", "structure": {"cell": {"a": 7.128, "b": 4.119, "c": 7.206, "beta": 109.37}, "sites": [["Y", "2m", 0.2375, 0, 0.7304], ["Y", "2n", 0.2485, 0.5, 0.2669], ["Sb", "1a", 0, 0, 0], ["P", "1f", 0, 0.5, 0.5], ["Se", "1e", 0.5, 0.5, 0], ["Se", "1g", 0.5, 0, 0.5]], "relaxed_in": "r²SCAN+rVV10", "starting_structure": "a calculated one from the Alexandria database"}, "values": {"sites": {"Y1": {"Vzz_1e21_V_per_m2": -0.88, "asymmetry": 0.67}, "Y2": {"Vzz_1e21_V_per_m2": 1.01, "asymmetry": 0.36}, "Sb": {"Vzz_1e21_V_per_m2": 1.32, "asymmetry": 0.03, "Vzz_axis": "at 46° to its shortest bond (to Y)", "isotope": "121Sb", "quadrupole_coupling_size_MHz": 17.3, "highest_NQR_line_MHz": 5.2}, "P": {"Vzz_1e21_V_per_m2": 0.64, "asymmetry": 0.6}, "Se1": {"Vzz_1e21_V_per_m2": 2.88, "asymmetry": 0.74}, "Se2": {"Vzz_1e21_V_per_m2": -1.66, "asymmetry": 0.82}}}, "ground_state": {"method": "r²SCAN+rVV10", "program": "dft", "energy_above_hull_meV_per_atom": 39, "magnetic_order": "none"}, "notes_on_the_results": {"notes": ["At Sb, a coarser mesh of k-points changes the gradient by 16%.", "By Löwdin's projections, Sb's p orbital along the axis of Vzz holds 1.33 electrons, and the two across it 1.32 each on average. These counts move charge from anions to cations, so they compare only between sites with like neighbours, and to about 0.03 electron. In our tests an imbalance of under 0.2 electron followed the gradient poorly.", "At Y1, Y2, P, Se1 and Se2, a coarser mesh of k-points may change the gradient by up to a quarter, or by 0.04 × 10²¹ V/m² where it is small.", "Where the asymmetry is near 1, Vzz's sign and axis say little."]}, "run_times": {"this_property": ["r²SCAN+rVV10 single point with electric field gradients, 2 runs (8 atoms): 19 s (972 k-points) and 33 s (1,920 k-points) on 16 vCPUs (AMD EPYC).", "r²SCAN+rVV10 single point (8 atoms, 420 k-points): 12 s on 16 vCPUs (AMD EPYC).", "Together these used 17 vCPU-minutes."]}}